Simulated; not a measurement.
{"material": "amorphous SiO₂/largely crystalline HfO₂ with an oxide layer of 75% Ge and 25% Po", "family": "dipole layers between amorphous silica and largely crystalline hafnia", "design": {"dopant": "Po", "codopant": "Ge", "share": 75}, "added_cations_1e14_per_cm2": {"Ge": 5.44, "Po": 1.81}, "method": "Learned potentials made this structure. NEP89 quenched the two films, and PET-MAD relaxed them, and then, with every mass set to 25 u, melted the middle of the stack at 5000 K, held it at 3200 K for 4.5 ps, cooled it to 1400 K in 9 ps and then to 100 K, and relaxed it. r²SCAN at 500 eV (PAW, Γ point, dipole correction) then relaxed it for up to 12 steps, towards 0.12 eV/Å. Atoms tagged 0 stayed where the potentials put them, and those tagged 2 moved as one body. The undoped stacks' and crystalline oxides' values were calculated beforehand in the DFT code, with the same PAW files. A threshold shift is the vacuum step of a blank, which is the same stack with a layer of HfO₂, less this stack's.", "check_against_measurements": "This method missed its check: for six elements, differences between mean shifts were 0.32 V off, where 0.25 was allowed and predicting no change gives 0.44. That supports a large change's direction, and not its size. The other quantities are unchecked. No measured shift was compared for Ge. No measured shift was compared for Po.", "limits": "There is no silicon channel, gate metal or fixed charge, and the layer was put at the interface by hand. The potentials have no explicit long-range electrostatics. PET-MAD's energies favour large dipoles more than r²SCAN's do, so it probably exaggerates differences between layers. The slab's free faces can set its gap. The melt's height is fixed by an assumed volume for each oxide, which the added thickness mostly repeats.", "note": "This is one small glass. Its step scatters from glass to glass by 0.6 to 1.2 V, depending on the layer, so only the mean of many is a prediction. A state's shares are as the DFT code divides it among the atoms, and another division would give other shares.", "zero_of_the_shifts": "The blank only adds HfO₂ to HfO₂, which should shift nothing, yet its vacuum step lies 0.26 ± 0.05 V from that of the stack with no layer, for an unknown cause. So the zero of these shifts is unsure by about that much, and those from the blank were mostly more negative than the measured ones.", "threshold_shift_of_all_cells_V": {"mean": -0.609, "standard_error": 0.074, "cells": 126, "mean_from_the_stack_with_no_layer": -0.348}, "r2SCAN": {"vacuum_step_hafnia_less_silica_eV": -0.353, "slab_gap_eV": 2.217, "highest_filled_state_shares": {"O": 0.95, "Si": 0.0, "Hf": 0.05, "Ge": 0.0, "Po": 0.0}, "lowest_empty_state_shares": {"O": 0.41, "Si": 0.01, "Hf": 0.0, "Ge": 0.03, "Po": 0.54}, "threshold_shift_V": -1.172, "largest_force_left_eV_per_angstrom": 0.102, "dopants": {"Ge": {"effective_coordination_number": 4.09, "oxygen_bond_angstrom": 1.76, "share_of_its_oxygens_on_Si": 0.18, "share_of_its_oxygens_on_Hf": 0.59}, "Po": {"effective_coordination_number": 4.35, "oxygen_bond_angstrom": 2.113, "share_of_its_oxygens_on_Si": 0.1, "share_of_its_oxygens_on_Hf": 0.6}}, "Si_O_Si_bridges": 44, "oxygens_on_one_Si": 8, "O_O_bonds": 0}, "structure_from_the_learned_potentials": {"cell_angstrom": [10.5, 10.5, 29.0], "elements": "O Si Si O O O Si O O O O Si O Si Si O Si Si O O O Si Si O O O O O O O O O Si O O O Si Si O O O Si O O O O Si O Si O Si O O O O Si O O Si Si O O Si Si O O Si O Si O O O Hf O O Hf O O Hf O O O Hf Hf Hf O O Hf O O Hf O O Hf O O O Hf O O O O O O Hf Hf O O O O O O O O O O O Hf Hf O O O O O O Hf Hf O O Hf O O Hf Hf Hf O O O O Hf O Hf Hf Hf O O O O O O Ge Ge O O O Ge O O O O Po Ge O Ge Po Ge O O", "tags": "110111100111101011111011101101111001010000000011000001100111110010010000122122112221122122111222111111122111211212221221112122122211222221111221111111111111111111111111", "positions_angstrom": [[0.604, 0.596, 9.884], [1.462, 7.8, 9.139], [0.545, 3.571, 8.714], [2.133, 1.919, 11.628], [10.464, 4.505, 9.962], [8.92, 0.851, 13.374], [7.265, 2.404, 10.397], [4.433, 6.752, 5.127], [5.133, 9.379, 5.623], [9.311, 9.376, 10.466], [4.85, 5.481, 9.372], [9.947, 6.044, 10.155], [4.2, 2.548, 16.627], [8.955, 9.348, 6.764], [7.032, 7.688, 13.867], [5.259, 4.156, 5.183], [10.444, 8.606, 11.356], [10.298, 0.089, 13.773], [4.002, 4.893, 18.17], [5.882, 1.614, 10.05], [10.172, 2.805, 12.23], [8.358, 6.497, 8.017], [5.046, 9.023, 11.839], [9.451, 0.634, 18.141], [1.761, 2.686, 9.213], [4.256, 7.725, 7.565], [8.456, 6.317, 9.648], [10.181, 6.955, 11.506], [6.817, 6.023, 7.941], [4.264, 6.202, 13.94], [0.206, 9.406, 12.716], [6.38, 7.898, 15.311], [5.017, 0.404, 9.388], [9.848, 2.943, 7.74], [9.446, 10.3, 7.978], [4.264, 10.159, 12.698], [4.066, 5.213, 5.561], [2.016, 1.378, 10.105], [5.896, 3.523, 7.594], [5.955, 1.586, 5.668], [10.474, 4.151, 5.45], [6.244, 3.152, 6.048], [1.408, 8.662, 7.801], [2.59, 8.597, 5.56], [10.284, 9.016, 5.838], [8.441, 7.936, 7.338], [8.792, 2.462, 13.05], [10.232, 9.931, 15.231], [6.064, 0.06, 6.282], [7.864, 3.404, 5.861], [1.165, 8.214, 6.268], [2.559, 4.74, 5.114], [1.379, 4.453, 7.617], [8.506, 1.436, 9.873], [3.396, 0.687, 9.576], [1.242, 4.994, 6.065], [0.971, 6.608, 6.096], [2.659, 6.718, 9.322], [1.167, 2.478, 12.82], [9.553, 0.225, 9.54], [5.347, 9.598, 10.334], [7.07, 3.9, 9.741], [9.262, 3.897, 6.525], [3.867, 6.323, 8.354], [1.369, 8.613, 10.522], [5.434, 0.229, 7.781], [4.122, 8.143, 5.966], [0.187, 6.854, 8.958], [6.134, 4.733, 8.655], [9.126, 5.378, 7.167], [7.634, 10.082, 6.124], [3.843, 5.244, 7.16], [1.784, 9.903, 19.8], [5.554, 7.642, 22.07], [5.552, 10.365, 21.876], [0.455, 2.035, 18.518], [9.053, 7.641, 22.068], [7.305, 5.156, 23.831], [6.642, 8.122, 17.303], [7.216, 9.127, 19.257], [9.056, 10.365, 21.877], [0.303, 2.715, 23.881], [9.053, 3.863, 23.458], [9.17, 4.859, 19.749], [3.993, 2.522, 18.774], [3.802, 5.156, 23.831], [9.051, 2.391, 22.068], [8.952, 3.645, 16.424], [3.802, 7.964, 23.883], [7.303, 2.714, 23.886], [5.384, 10.138, 19.644], [5.682, 1.198, 18.362], [1.684, 5.957, 17.995], [9.055, 9.112, 23.46], [0.304, 7.964, 23.883], [0.304, 10.406, 23.834], [7.028, 6.094, 13.435], [2.156, 4.86, 19.755], [7.429, 1.164, 20.182], [1.537, 8.725, 17.948], [7.428, 5.87, 20.23], [3.651, 9.134, 19.431], [6.035, 6.55, 18.156], [0.302, 5.156, 23.831], [2.054, 3.862, 23.458], [2.289, 2.995, 15.635], [3.704, 6.335, 20.299], [2.163, 3.189, 18.034], [7.303, 10.405, 23.833], [0.398, 3.649, 19.816], [5.818, 0.923, 14.834], [9.055, 5.116, 21.874], [8.622, 8.42, 16.916], [2.054, 10.364, 21.876], [5.554, 5.116, 21.875], [5.554, 2.391, 22.071], [3.92, 1.066, 20.24], [5.554, 3.862, 23.458], [7.303, 6.527, 22.358], [9.218, 5.273, 17.639], [5.994, 3.519, 19.146], [0.236, 6.133, 20.164], [2.054, 2.39, 22.068], [0.246, 7.192, 15.882], [3.803, 2.715, 23.884], [3.803, 1.276, 22.359], [5.424, 5.41, 19.68], [7.304, 7.964, 23.885], [2.052, 5.116, 21.875], [2.054, 9.112, 23.459], [7.185, 2.552, 16.776], [0.007, 8.904, 19.914], [0.302, 6.526, 22.357], [5.554, 9.112, 23.46], [0.302, 1.276, 22.358], [2.053, 7.642, 22.067], [3.803, 10.406, 23.834], [2.12, 0.681, 18.248], [0.969, 1.209, 13.86], [8.947, 10.146, 19.719], [3.665, 3.699, 20.312], [7.302, 1.276, 22.36], [3.803, 6.527, 22.357], [3.303, 9.249, 17.149], [7.546, 2.657, 11.998], [0.367, 0.962, 20.275], [1.638, 3.708, 13.724], [3.25, 10.078, 15.381], [4.115, 7.694, 11.544], [8.69, 3.323, 14.431], [7.115, 2.23, 18.717], [4.172, 0.494, 14.241], [4.934, 4.559, 12.105], [3.475, 2.076, 14.219], [8.716, 3.063, 18.628], [5.707, 2.412, 15.746], [2.758, 4.847, 15.662], [8.616, 8.062, 13.955], [5.957, 3.953, 14.918], [5.246, 9.479, 17.558], [0.063, 7.293, 18.025], [3.17, 5.853, 16.985], [0.199, 2.774, 16.457], [5.654, 5.072, 13.667], [3.374, 5.909, 12.151], [9.533, 8.351, 15.413], [3.683, 7.42, 16.577], [6.365, 8.559, 12.657]]}, "structure_after_r2SCAN": {"cell_angstrom": [10.5, 10.5, 29.0], "elements": "O Si Si O O O Si O O O O Si O Si Si O Si Si O O O Si Si O O O O O O O O O Si O O O Si Si O O O Si O O O O Si O Si O Si O O O O Si O O Si Si O O Si Si O O Si O Si O O O Hf O O Hf O O Hf O O O Hf Hf Hf O O Hf O O Hf O O Hf O O O Hf O O O O O O Hf Hf O O O O O O O O O O O Hf Hf O O O O O O Hf Hf O O Hf O O Hf Hf Hf O O O O Hf O Hf Hf Hf O O O O O O Ge Ge O O O Ge O O O O Po Ge O Ge Po Ge O O", "tags": "110111100111101011111011101101111001010000000011000001100111110010010000122122112221122122111222111111122111211212221221112122122211222221111221111111111111111111111111", "positions_angstrom": [[0.581, 0.551, 9.814], [1.454, 7.768, 9.113], [0.545, 3.571, 8.714], [2.145, 1.716, 11.56], [10.484, 4.502, 9.964], [8.918, 0.726, 13.296], [7.209, 2.33, 10.366], [4.433, 6.752, 5.127], [5.133, 9.379, 5.623], [9.308, 9.346, 10.469], [4.858, 5.484, 9.361], [9.949, 6.031, 10.14], [4.302, 2.186, 16.361], [8.955, 9.348, 6.764], [7.136, 7.437, 13.628], [5.259, 4.156, 5.183], [10.468, 8.573, 11.327], [10.298, -0.003, 13.745], [4.132, 4.475, 17.902], [5.842, 1.491, 10.086], [10.182, 2.611, 12.076], [8.358, 6.497, 8.017], [5.057, 8.759, 11.677], [9.503, 0.282, 17.878], [1.744, 2.65, 9.201], [4.256, 7.725, 7.565], [8.45, 6.284, 9.648], [10.222, 6.926, 11.48], [6.817, 6.023, 7.941], [4.475, 6.061, 13.902], [0.282, 9.367, 12.672], [6.521, 7.575, 15.093], [4.993, 0.295, 9.371], [9.848, 2.943, 7.74], [9.446, 10.3, 7.978], [4.286, 9.919, 12.494], [4.066, 5.213, 5.561], [2.008, 1.29, 10.02], [5.896, 3.523, 7.594], [5.955, 1.586, 5.668], [10.474, 4.151, 5.45], [6.244, 3.152, 6.048], [1.408, 8.662, 7.801], [2.59, 8.597, 5.56], [10.284, 9.016, 5.838], [8.441, 7.936, 7.338], [8.811, 2.327, 12.93], [10.203, 9.748, 15.152], [6.064, 0.06, 6.282], [7.864, 3.404, 5.861], [1.165, 8.214, 6.268], [2.559, 4.74, 5.114], [1.379, 4.453, 7.617], [8.463, 1.388, 9.837], [3.373, 0.589, 9.481], [1.242, 4.994, 6.065], [0.971, 6.608, 6.096], [2.614, 6.659, 9.271], [1.175, 2.339, 12.699], [9.529, 0.191, 9.538], [5.311, 9.401, 10.18], [7.027, 3.839, 9.739], [9.262, 3.897, 6.525], [3.867, 6.323, 8.354], [1.379, 8.592, 10.484], [5.434, 0.229, 7.781], [4.122, 8.143, 5.966], [0.15, 6.857, 8.927], [6.134, 4.733, 8.655], [9.126, 5.378, 7.167], [7.634, 10.082, 6.124], [3.843, 5.244, 7.16], [1.898, 9.48, 19.527], [5.641, 7.155, 21.794], [5.64, 9.878, 21.6], [0.557, 1.626, 18.242], [9.14, 7.154, 21.792], [7.392, 4.668, 23.555], [6.776, 7.704, 17.094], [7.324, 8.678, 19.02], [9.143, 9.878, 21.6], [0.39, 2.228, 23.605], [9.14, 3.375, 23.182], [9.269, 4.454, 19.505], [4.055, 2.056, 18.499], [3.89, 4.669, 23.555], [9.139, 1.904, 21.792], [9.014, 3.345, 16.262], [3.89, 7.477, 23.607], [7.39, 2.227, 23.61], [5.492, 9.708, 19.389], [5.766, 0.766, 18.081], [1.819, 5.577, 17.716], [9.142, 8.624, 23.184], [0.391, 7.476, 23.606], [0.391, 9.919, 23.557], [7.143, 5.843, 13.169], [2.253, 4.448, 19.476], [7.506, 0.721, 19.901], [1.661, 8.364, 17.664], [7.517, 5.44, 19.96], [3.75, 8.697, 19.156], [6.159, 6.092, 17.854], [0.39, 4.669, 23.555], [2.141, 3.374, 23.181], [2.359, 2.7, 15.442], [3.801, 5.883, 20.015], [2.262, 2.798, 17.684], [7.39, 9.917, 23.557], [0.501, 3.225, 19.513], [5.889, 0.695, 14.504], [9.142, 4.628, 21.597], [8.766, 8.025, 16.742], [2.141, 9.877, 21.6], [5.641, 4.629, 21.599], [5.641, 1.904, 21.794], [4.011, 0.598, 19.97], [5.641, 3.375, 23.182], [7.39, 6.04, 22.081], [9.316, 4.965, 17.41], [6.052, 3.066, 18.91], [0.328, 5.724, 19.871], [2.141, 1.903, 21.792], [0.377, 6.952, 15.57], [3.891, 2.228, 23.608], [3.89, 0.788, 22.083], [5.534, 4.968, 19.406], [7.391, 7.476, 23.609], [2.14, 4.628, 21.598], [2.141, 8.624, 23.182], [7.266, 2.192, 16.526], [0.096, 8.463, 19.568], [0.39, 6.039, 22.081], [5.642, 8.625, 23.184], [0.389, 0.788, 22.082], [2.14, 7.155, 21.79], [3.89, 9.918, 23.558], [2.259, 0.32, 18.003], [0.938, 1.156, 13.848], [9.05, 9.729, 19.44], [3.697, 3.223, 20.018], [7.39, 0.789, 22.083], [3.89, 6.04, 22.081], [3.436, 8.878, 16.896], [7.521, 2.573, 11.957], [0.45, 0.508, 19.983], [1.698, 3.602, 13.506], [3.364, 9.792, 15.163], [4.089, 7.441, 11.5], [8.762, 3.218, 14.275], [7.188, 1.804, 18.453], [4.221, 0.258, 14.016], [4.825, 4.371, 12.024], [3.479, 1.814, 13.979], [8.763, 2.701, 18.394], [5.809, 2.132, 15.489], [2.922, 4.531, 15.39], [8.707, 7.875, 13.726], [6.053, 3.711, 14.731], [5.375, 9.047, 17.328], [0.208, 6.919, 17.745], [3.33, 5.487, 16.751], [0.246, 2.467, 16.252], [5.768, 4.845, 13.488], [3.339, 5.73, 12.315], [9.627, 8.097, 15.204], [3.802, 7.06, 16.321], [6.416, 8.308, 12.447]]}, "run_times": ["melt and quench of 2 cells with the learned potential PET-MAD, 64 runs (168 atoms): 3,401 to 5,595 s each on 4 vCPUs (AMD EPYC, Intel Xeon).", "r²SCAN relaxation, 128 runs (168 atoms): 415 to 2,333 s each on 16 vCPUs (AMD EPYC, Intel Xeon).", "HSE06 single point, 4 runs (168 atoms): 967 to 1,011 s each on 16 vCPUs (AMD EPYC)."]}